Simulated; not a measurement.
{"formula": "Ba4AsOTe", "space_group": "Cmcm", "property": "relaxed structure and formation energy", "method": {"name": "r²SCAN+rVV10", "program": "dft"}, "notes": ["A learned potential took the relaxation's first steps, and DFT finished it. No distortion of lower symmetry was looked for, except any that an order of spins or orbitals brings, so the crystal may be unstable against one.", "The values with spin–orbit coupling rest on a further run, with no atom moved. All the others leave it out.", "The hull is built from a list of measured and predicted phases of these elements, in the same method. Most of those were relaxed by a learned potential and then loosely by DFT, which in a few left the potential's cell as it was.", "The states at the Fermi level are averaged over about 0.1 eV.", "A label such as Ba1 counts that element's sites, in the structure's order.", "Our list of phases has no other structure of this formula, so none was compared."], "values": {"formation_energy_eV_per_atom": -1.849, "energy_above_hull_meV_per_atom": 81, "cohesive_energy_eV_per_atom": 4.32, "band_gap_eV": 0.0, "states_at_fermi_level_per_eV_per_atom": 0.58, "unenhanced_sommerfeld_coefficient_mJ_per_K2_per_mol_of_atoms": 1.38, "density_g_per_cm3": 5.37, "volume_Å3_per_atom": 33.93, "magnetic_order": "none", "formation_energy_with_spin_orbit_eV_per_atom": -1.848, "band_gap_with_spin_orbit_eV": 0.0, "states_at_fermi_level_with_spin_orbit_per_eV_per_atom": 0.58, "dimensions_of_bonding": 3, "is_polar": false, "nearest_neighbours_Å": {"Ba–O": 2.59, "Ba–As": 3.21, "Ba–Te": 3.51}, "neighbours": {"Ba1": "3 As (1 at 3.21 and 2 at 3.78 Å) and 2 Te at 3.75 Å [BaAs₃Te₂ square pyramid]", "Ba2": "1 O at 2.59 Å, 3 Te (1 at 3.51 and 2 at 3.66 Å) and 2 As at 3.68 Å [BaOTe₃As₂ octahedron, uneven bonds, angles 80 to 100°]", "Ba3": "2 O at 2.60 Å (180° apart), 2 As at 3.50 Å and 2 Te at 3.59 Å [BaO₂As₂Te₂ octahedron, angles 84 to 96°]", "As": "9 Ba at 3.21 to 3.78 Å", "O": "5 Ba (1 at 2.59 and 4 at 2.60 Å)", "Te": "9 Ba at 3.51 to 3.75 Å"}, "shortest_distances_of_other_pairs_Å": {"Ba–Ba": 3.62}, "lowest_mixture_of_other_formulas": [{"formula": "Ba2OTe", "space_group": "P4/nmm", "share_of_atoms": 0.571, "formation_energy_eV_per_atom": -2.519, "structure_is_from": "the Materials Project"}, {"formula": "Ba5As3", "space_group": "P6_3/mcm", "share_of_atoms": 0.381, "formation_energy_eV_per_atom": -1.288, "structure_is_from": "the Materials Project"}, {"formula": "Ba", "share_of_atoms": 0.048}], "energy_above_that_mixture_meV_per_atom": 81}, "structure": {"cell": {"a": 7.256, "b": 18.063, "c": 7.249}, "sites": [["Ba", "4c", 0, 0.0591, 0.25], ["Ba", "4c", 0, 0.4164, 0.25], ["Ba", "8d", 0.25, 0.25, 0], ["As", "4c", 0, 0.8817, 0.25], ["O", "4c", 0, 0.273, 0.25], ["Te", "4c", 0, 0.611, 0.25]], "relaxed_in": "r²SCAN+rVV10", "before_relaxation": {"source": "a calculated one from the Alexandria database", "space_group": "Cmcm", "cell": {"a": 7.409, "b": 18.258, "c": 7.392}, "sites": [["Ba", "4c", 0, 0.0583, 0.25], ["Ba", "4c", 0, 0.4168, 0.25], ["Ba", "8d", 0.25, 0.25, 0], ["As", "4c", 0, 0.8812, 0.25], ["O", "4c", 0, 0.2744, 0.25], ["Te", "4c", 0, 0.6115, 0.25]]}}, "notes_on_the_results": {"notes": ["Through its 3 As and 2 Te, Ba1 shares edges with 12 Ba, and corners with 16 Ba (Ba–As/Te–Ba 132 to 151°). Through its 2 As, 1 O and 3 Te, Ba2 shares faces with 4 Ba, edges with 8 Ba, and corners with 16 Ba (Ba–Te/As–Ba 127 to 164°). Through its 2 As, 2 O and 2 Te, Ba3 shares faces with 6 Ba, edges with 4 Ba, and corners with 14 Ba (Ba–O/As/Te–Ba 127 to 162°).", "The formation energy is relative to bcc Ba, grey As, O₂ molecules and trigonal Te.", "No moments survive from a start with parallel spins."], "on_the_method": {"known_error": "On compounds with a large volume per atom in our tests, it missed measured formation enthalpies by 0.06 eV per atom and volumes by 1.7% on average. Its competing phases and elements may have used any of our builds. Put on one zero, their energies agreed within 0.13 meV per atom in nine of ten, but about one magnetic run in fifty ended in another state."}}, "run_times": {"relaxation_and_ground_state": ["The learned potential PET-MAD, first guess at the structure, which DFT may not use (14 atoms): 16 s on 4 vCPUs (AMD EPYC).", "r²SCAN+rVV10 single point, 2 runs (14 atoms): 21 s (64 k-points, light settings) and 49 s (24 k-points, spin-polarised) on 4 vCPUs (Intel Xeon).", "r²SCAN+rVV10 single point, 2 runs (14 atoms): 8 s (200 k-points) and 21 s (64 k-points, spin-polarised, light settings) on 16 vCPUs.", "r²SCAN+rVV10 relaxation (14 atoms, 90 k-points, 5 steps): 12 s on 16 vCPUs (AMD EPYC).", "r²SCAN+rVV10 single point with band energies (14 atoms, 120 k-points, bands at 104 k-points): 22 s on 16 vCPUs (Intel Xeon).", "r²SCAN+rVV10 single point with density of states (14 atoms, 36 k-points, 288-point k-mesh for the density of states): 10 s on 16 vCPUs (AMD EPYC).", "r²SCAN+rVV10+SOC single point with density of states (14 atoms, 36 k-points, 288-point k-mesh for the density of states): 54 s on 16 vCPUs (Intel Xeon).", "Together these used 40 vCPU-minutes."]}}